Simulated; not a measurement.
{"formula": "SrB4O7", "space_group": "Pmn2_1", "property": "formation and cohesive energy", "units": {"formation energy": "eV per atom", "cohesive energy": "eV per atom"}, "notes": ["The measured volume is a single paper's, mostly at room temperature, and other papers' can differ from it by 1 or 2%.", "These energies are for 0 K, without zero-point motion, and without spin–orbit coupling unless their method names it.", "The starting structure is a measured one from the Crystallography Open Database, with 24 atoms in the primitive cell.", "A method without structure_from relaxed the crystal itself. Its time sums all of its runs on this crystal, with any search of magnetic orders. A method with structure_from starts from that ground state, whose runs its time leaves out, and so does one with relaxed_again_from, which then relaxes the crystal by its own method. Runs on elements and free atoms, which many crystals share, are mostly left out too. Machines differ, so like runs' times can differ severalfold. K-points are counted before symmetry."], "calculated": {"learned potentials": [{"method": "MACE-MPA-0 (a learned potential that was trained on PBE), at its own relaxed structure and not DFT's", "program": "UPET 0.3.1; MACE 0.3.16; ASE 3.30", "values": {"formation energy": -2.561}, "vCPU_hours": 1.6, "longest_run": "The learned potentials MACE-MPA-0, PET-MAD, PET-OMat and PET-OMATPES, relaxation in each (176 atoms): 4.0 min on 16 vCPUs (Intel Xeon)", "time_is_shared_with": ["PET-MAD", "PET-OMATPES", "PET-OMat"]}, {"method": "PET-MAD (a learned potential that was trained on r²SCAN), at its own relaxed structure and not DFT's", "program": "UPET 0.3.1; MACE 0.3.16; ASE 3.30", "values": {"formation energy": -2.839}, "vCPU_hours": 1.6, "longest_run": "The learned potentials MACE-MPA-0, PET-MAD, PET-OMat and PET-OMATPES, relaxation in each (176 atoms): 4.0 min on 16 vCPUs (Intel Xeon)", "time_is_shared_with": ["PET-OMATPES", "PET-OMat", "MACE-MPA-0"]}, {"method": "PET-OMat (a learned potential that was trained on PBE), at its own relaxed structure and not DFT's", "program": "UPET 0.3.1; MACE 0.3.16; ASE 3.30", "values": {"formation energy": -2.607}, "vCPU_hours": 1.6, "longest_run": "The learned potentials MACE-MPA-0, PET-MAD, PET-OMat and PET-OMATPES, relaxation in each (176 atoms): 4.0 min on 16 vCPUs (Intel Xeon)", "time_is_shared_with": ["PET-MAD", "PET-OMATPES", "MACE-MPA-0"]}, {"method": "PET-OMATPES (a learned potential that was trained on r²SCAN), at its own relaxed structure and not DFT's", "program": "UPET 0.3.1; MACE 0.3.16; ASE 3.30", "values": {"formation energy": -2.817}, "vCPU_hours": 1.6, "longest_run": "The learned potentials MACE-MPA-0, PET-MAD, PET-OMat and PET-OMATPES, relaxation in each (176 atoms): 4.0 min on 16 vCPUs (Intel Xeon)", "time_is_shared_with": ["PET-MAD", "PET-OMat", "MACE-MPA-0"]}], "the local density approximation": [{"method": "LDA", "program": "our DFT code", "notes": ["Its PAW files were made for PBE, and in tests two programs' LDA formation energies typically differed by 0.01 eV per atom, and by 0.02 in oxides."], "values": {"formation energy": -2.999}, "volume_above_measured_percent": -3.9, "vCPU_hours": 0.17, "longest_run": "Our DFT code, LDA single point (24 atoms, 60 k-points, spin-polarised): 20 s on 4 vCPUs (AMD EPYC)"}], "GGAs": [{"method": "BLYP", "program": "our DFT code", "values": {"formation energy": -2.667}, "volume_above_measured_percent": 5.1, "vCPU_hours": 0.11, "longest_run": "Our DFT code, BLYP relaxation (24 atoms, 60 k-points, 7 steps): 17 s on 4 vCPUs (AMD EPYC)"}, {"method": "PBE", "program": "VASP 6.6.1", "values": {"formation energy": -2.592}, "volume_above_measured_percent": 2.5}, {"method": "PBE", "program": "our DFT code", "values": {"formation energy": -2.595}, "volume_above_measured_percent": 2.4, "vCPU_hours": 0.1, "longest_run": "Our DFT code, PBE relaxation (24 atoms, 60 k-points, 7 steps): 16 s on 4 vCPUs (AMD EPYC)"}, {"method": "PBEsol", "program": "our DFT code", "values": {"formation energy": -2.718}, "volume_above_measured_percent": -0.9, "vCPU_hours": 0.16, "longest_run": "Our DFT code, PBEsol relaxation (24 atoms, 60 k-points, 6 steps): 23 s on 4 vCPUs (AMD EPYC)"}, {"method": "PBEsol", "program": "VASP 6.6.1", "values": {"formation energy": -2.717}, "volume_above_measured_percent": -0.8}, {"method": "revPBE", "program": "our DFT code", "values": {"formation energy": -2.435}, "volume_above_measured_percent": 4.7, "vCPU_hours": 0.12, "longest_run": "Our DFT code, revPBE single point (24 atoms, 60 k-points, spin-polarised): 19 s on 4 vCPUs (AMD EPYC)", "notes_on_the_results": {"notes": ["Its formation energy is from fcc Sr (space group Fm-3m, ferromagnetic in revPBE, unlike the real metal), α-rhombohedral B (space group R-3m) and O₂ molecules."]}}, {"method": "RPBE", "program": "our DFT code", "values": {"formation energy": -2.417}, "volume_above_measured_percent": 5.5, "vCPU_hours": 0.14, "longest_run": "Our DFT code, RPBE single point (24 atoms, 192 k-points): 36 s on 4 vCPUs (AMD EPYC)", "notes_on_the_results": {"notes": ["Its formation energy is from fcc Sr (space group Fm-3m, ferromagnetic in RPBE, unlike the real metal), α-rhombohedral B (space group R-3m) and O₂ molecules."]}}], "GGAs with dispersion forces": [{"method": "BEEF-vdW", "program": "VASP 6.6.1", "values": {"formation energy": -2.585}, "volume_above_measured_percent": 2.8}, {"method": "optB86b-vdW", "program": "VASP 6.6.1", "values": {"formation energy": -2.781}, "volume_above_measured_percent": 0.2}, {"method": "optB88-vdW", "program": "VASP 6.6.1", "values": {"formation energy": -2.843}, "volume_above_measured_percent": 0.8}, {"method": "PBE+D3", "program": "our DFT code", "values": {"formation energy": -2.665}, "volume_above_measured_percent": 0.4, "vCPU_hours": 0.13, "longest_run": "Our DFT code, PBE+D3 relaxation (24 atoms, 60 k-points, 6 steps): 22 s on 4 vCPUs (AMD EPYC)"}, {"method": "rev-vdW-DF2", "program": "VASP 6.6.1", "values": {"formation energy": -2.77}, "volume_above_measured_percent": 0.2}, {"method": "revPBE+D3", "program": "our DFT code", "values": {"formation energy": -2.574}, "volume_above_measured_percent": 0.6, "vCPU_hours": 0.14, "longest_run": "Our DFT code, revPBE+D3 single point (24 atoms, 196 k-points): 33 s on 4 vCPUs (AMD EPYC)"}, {"method": "rVV10", "program": "VASP 6.6.1", "values": {"formation energy": -2.742}, "volume_above_measured_percent": 2.2}, {"method": "vdW-DF-cx", "program": "VASP 6.6.1", "values": {"formation energy": -2.742}, "volume_above_measured_percent": -0.4}, {"method": "vdW-DF2", "program": "VASP 6.6.1", "values": {"formation energy": -2.786}, "volume_above_measured_percent": 5.3}, {"method": "vdW-DF3-opt2", "program": "VASP 6.6.1", "values": {"formation energy": -2.805}, "volume_above_measured_percent": -0.3}, {"method": "BEEF-vdW, with its ensemble's spread", "program": "VASP 6.6.1", "relaxed_again_from": "r²SCAN", "uncertainty_of_the_calculation": {"formation energy": 0.24}, "values": {"formation energy": -2.585}}], "meta-GGAs": [{"method": "LAK", "program": "VASP 6.6.1", "values": {"formation energy": -2.764}, "volume_above_measured_percent": 0.9}, {"method": "MS2", "program": "VASP 6.6.1", "values": {"formation energy": -2.68}, "volume_above_measured_percent": -1.0}, {"method": "revTPSS", "program": "VASP 6.6.1", "notes": ["In our tests this functional took one or more elements, which it isn't run on, to energies that seem too low by over 0.1 eV per atom. A compound could do the same."], "values": {"formation energy": -2.629}, "volume_above_measured_percent": 0.2}, {"method": "r²SCAN", "program": "our DFT code", "values": {"formation energy": -2.823, "cohesive energy": 6.69}, "volume_above_measured_percent": -0.5, "vCPU_hours": 0.16, "longest_run": "Our DFT code, r²SCAN single point (24 atoms, 196 k-points): 33 s on 4 vCPUs (Intel Xeon)", "notes_on_the_results": {"notes": ["Its formation energy is from fcc Sr (space group Fm-3m, ferromagnetic in r²SCAN, unlike the real metal; the moments lower it by about 8 meV per atom), α-rhombohedral B (space group R-3m) and O₂ molecules."]}}, {"method": "r²SCAN", "program": "VASP 6.6.1", "values": {"formation energy": -2.809, "cohesive energy": 6.65}, "volume_above_measured_percent": -0.5, "notes_on_the_results": {"notes": ["Its formation energy is from fcc Sr (space group Fm-3m, ferromagnetic in r²SCAN, unlike the real metal; the moments lower it by about 8 meV per atom), α-rhombohedral B (space group R-3m) and O₂ molecules."]}}, {"method": "r²SCAN", "program": "ABINIT 10.8.3", "notes": ["With this program's PAW files, the formation energies of some oxides, nitrides and fluorides lay 0.04 to 0.07 eV per atom from another program's in tests."], "values": {"formation energy": -2.817}, "volume_above_measured_percent": -0.4, "notes_on_the_results": {"notes": ["Its formation energy is from fcc Sr (space group Fm-3m, ferromagnetic in r²SCAN, unlike the real metal; the moments lower it by about 8 meV per atom), α-rhombohedral B (space group R-3m) and O₂ molecules."]}}, {"method": "r²SCAN+D3", "program": "our DFT code", "values": {"formation energy": -2.858}, "volume_above_measured_percent": -1.4, "vCPU_hours": 0.14, "longest_run": "Our DFT code, r²SCAN+D3 single point (24 atoms, 60 k-points, spin-polarised): 24 s on 4 vCPUs (AMD EPYC)", "notes_on_the_results": {"notes": ["Its formation energy is from fcc Sr (space group Fm-3m, ferromagnetic in r²SCAN+D3, unlike the real metal; the moments lower it by about 8 meV per atom), α-rhombohedral B (space group R-3m) and O₂ molecules."]}}, {"method": "r²SCAN+D4", "program": "our DFT code", "values": {"formation energy": -2.856}, "volume_above_measured_percent": -1.2, "vCPU_hours": 0.17, "longest_run": "Our DFT code, r²SCAN+D4 single point (24 atoms, 196 k-points): 37 s on 4 vCPUs (AMD EPYC)", "notes_on_the_results": {"notes": ["Its formation energy is from fcc Sr (space group Fm-3m, ferromagnetic in r²SCAN+D4, unlike the real metal; the moments lower it by about 8 meV per atom), α-rhombohedral B (space group R-3m) and O₂ molecules."]}}, {"method": "r²SCAN+rVV10", "program": "our DFT code", "values": {"formation energy": -2.882, "cohesive energy": 6.81}, "volume_above_measured_percent": -1.4, "vCPU_hours": 0.17, "longest_run": "Our DFT code, r²SCAN+rVV10 single point (24 atoms, 196 k-points): 26 s on 4 vCPUs (Intel Xeon 6975P-C)", "notes_on_the_results": {"notes": ["Its formation energy is from fcc Sr (space group Fm-3m, ferromagnetic in r²SCAN+rVV10, unlike the real metal; the moments lower it by about 8 meV per atom), α-rhombohedral B (space group R-3m) and O₂ molecules."]}}, {"method": "SCAN", "program": "VASP 6.6.1", "values": {"formation energy": -2.846}, "volume_above_measured_percent": -1.4, "notes_on_the_results": {"notes": ["Its formation energy is from fcc Sr (space group Fm-3m, ferromagnetic in SCAN, unlike the real metal), α-rhombohedral B (space group R-3m) and O₂ molecules."]}}], "hybrid functionals": [{"method": "B3LYP", "program": "our DFT code", "values": {"formation energy": -2.815}, "volume_above_measured_percent": 1.8, "vCPU_hours": 0.71, "longest_run": "Our DFT code, B3LYP single point with band energies (24 atoms, 36 k-points, bands at 5 k-points): 64 s on 16 vCPUs (Intel Xeon)"}, {"method": "HSE06", "program": "our DFT code", "values": {"formation energy": -2.726}, "volume_above_measured_percent": -0.6, "vCPU_hours": 0.33, "H100_GPU_hours": 0.00078, "longest_run": "Our DFT code, r²SCAN single point (24 atoms, 196 k-points): 33 s on 4 vCPUs (Intel Xeon)", "notes_on_the_results": {"notes": ["Its formation energy is from fcc Sr (space group Fm-3m, ferromagnetic in the lowest state that our search found in HSE06, unlike the real metal; the moments lower it by about 5 meV per atom), α-rhombohedral B (space group R-3m) and O₂ molecules."]}}, {"method": "HSE06", "program": "VASP 6.6.1", "values": {"formation energy": -2.725}, "volume_above_measured_percent": -0.7}, {"method": "HSE06+D3", "program": "our DFT code", "values": {"formation energy": -2.799}, "volume_above_measured_percent": -2.6, "vCPU_hours": 0.35, "longest_run": "Our DFT code, r²SCAN+rVV10 single point (24 atoms, 196 k-points): 26 s on 4 vCPUs (Intel Xeon 6975P-C)", "notes_on_the_results": {"notes": ["Its formation energy is from fcc Sr (space group Fm-3m, ferromagnetic in the lowest state that our search found in HSE06+D3, unlike the real metal; the moments lower it by about 5 meV per atom), α-rhombohedral B (space group R-3m) and O₂ molecules."]}}, {"method": "HSEsol", "program": "our DFT code", "values": {"formation energy": -2.834}, "volume_above_measured_percent": -2.9, "vCPU_hours": 0.86, "longest_run": "Our DFT code, HSEsol relaxation (24 atoms, 18 k-points, 6 steps): 1.9 min on 16 vCPUs (AMD EPYC)", "notes_on_the_results": {"notes": ["Its formation energy is from fcc Sr (space group Fm-3m, ferromagnetic in the lowest state that our search found in HSEsol, unlike the real metal), α-rhombohedral B (space group R-3m) and O₂ molecules."]}}, {"method": "PBE0", "program": "our DFT code", "values": {"formation energy": -2.731}, "volume_above_measured_percent": -0.7, "vCPU_hours": 0.56, "longest_run": "Our DFT code, PBE0 single point with band energies (24 atoms, 36 k-points, bands at 4 k-points): 56 s on 16 vCPUs (Intel Xeon)"}, {"method": "r²SCAN0", "program": "our DFT code", "values": {"formation energy": -2.885}, "volume_above_measured_percent": -2.2, "vCPU_hours": 0.4, "longest_run": "Our DFT code, r²SCAN single point with band energies (24 atoms, 60 k-points, bands at 85 k-points): 46 s on 4 vCPUs (Intel Xeon Platinum 8488C)", "notes_on_the_results": {"notes": ["Its formation energy is from fcc Sr (space group Fm-3m, ferromagnetic in the lowest state that our search found in r²SCAN0, unlike the real metal), α-rhombohedral B (space group R-3m) and O₂ molecules."]}}, {"method": "r²SCANh", "program": "our DFT code", "values": {"formation energy": -2.849}, "volume_above_measured_percent": -1.2, "vCPU_hours": 0.38, "longest_run": "Our DFT code, r²SCAN single point (24 atoms, 196 k-points): 38 s on 4 vCPUs (AMD EPYC)", "notes_on_the_results": {"notes": ["Its formation energy is from fcc Sr (space group Fm-3m, ferromagnetic in the lowest state that our search found in r²SCANh, unlike the real metal; the moments lower it by about 15 meV per atom), α-rhombohedral B (space group R-3m) and O₂ molecules."]}}], "the RPA": [{"method": "RPA", "program": "VASP 6.6.1", "structure_from": "r²SCAN", "uncertainty_of_the_calculation": {"formation energy": 0.03, "cohesive energy": 0.05}, "notes": ["The RPA's orbitals, r²SCAN's and not PBEsol's, were chosen here partly because they matched measured energies and volumes slightly better, in tests that may have included this crystal."], "values": {"formation energy": -2.88, "cohesive energy": 6.3}}], "quantum Monte Carlo and coupled clusters": [{"method": "diffusion Monte Carlo", "program": "QMCPACK 4.4.0; Quantum ESPRESSO 7.5", "structure_from": "r²SCAN", "uncertainty_of_the_calculation": {"cohesive energy": 0.08}, "values": {"cohesive energy": 6.67}}]}, "without_a_value": [{"methods": ["AM05 in VASP"], "why": "It ran, and gave no value of this that we count. Its report says: Elemental O couldn't be calculated in AM05, so there is no formation energy."}, {"methods": ["r²SCAN-L in VASP"], "why": "Our set-up doesn't run it."}, {"methods": ["OFR2 in VASP"], "why": "Our set-up doesn't run it."}, {"methods": ["AFQMC on cohesion, on r²SCAN in our DFT code"], "why": "Our set-up doesn't run it: Its cell has over 96 electrons to be walked, which is too many for the memory that a run is given here, in the larger basis that a cohesive energy needs."}]}